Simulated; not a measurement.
{"material": "amorphous Zr₁O₁.₇₁N₀.₁₉ on monolayer WSe₂", "family": "amorphous insulators on monolayer channels", "design": {"channel": "WSe2", "host": "Zr", "guest": null, "share": 0.4, "nitrogen": 0.1}, "what": "one periodic stack of amorphous Zr₁O₁.₇₁N₀.₁₉ and monolayer WSe₂, with two interfaces", "formula": "W12Zr41H8N8O74Se24", "method": "A stack is periodic, with one perfect trigonal prismatic sheet of 12 formula units between the two faces of a film of the insulator. The film was melted and quenched alone by the learned potential PET-MAD, with every mass set to 25 u, and four hydrogens on each face, which extra anions balance (two H₂O in an oxide). Restraints kept it within 21 Å, the anions apart, and each hydrogen on an anion near its face. That potential, with D3's dispersion, laid the sheet on the film and set the stack's height. Then r²SCAN+rVV10 relaxed its atoms for up to about eight steps at Γ, and r²SCAN at one other k-point lined up the sheet and the film's middle by the potentials at their atoms. The insulator's edges are medians over 6 cells of the glass alone, which PET-MAD quenched and r²SCAN relaxed. They are from PBE0 with 1/ε∞ of exact exchange, in one snapshot of PET-MAD's zero-point and 300 K vibrations. The sheet is cut from the 2H crystal, as r²SCAN+rVV10 relaxes that. Its edges are the free sheet's in HSE06, each moved as spin–orbit coupling moves r²SCAN's. The code is our DFT code, but for the crystal, the spin–orbit shifts and the glass's ε∞, which are VASP's.", "check_against_measurements": {"summary": "This method failed its check, against 20 barriers for holes by photoemission on MoS₂ and WS₂ of one or more layers. A change of insulator was 1.31 eV off (root mean square), where 0.5 was allowed and predicting no change gives 1.28. The values were 1.0 eV off, and the worst, one each of TiO₂ and ZnO, 2.5 eV. Three changes of channel on silica were 0.95 eV off, against 0.57. Six conduction edges by internal photoemission were from 0.4 eV too low to 1.4 eV too high. These figures are from before hydrogen was tethered to the anions in the melt. The channel's gap, which the barrier for electrons subtracts, is unchecked, as are the density, the permittivity and the bonds.", "properties": {}}, "caveats": ["The barriers rest on the dipoles of the film's faces, which the potential and the assumed amount of hydrogen set, and the standard errors leave that out. The potential feels no long-range field, and nothing keeps a film unpolarised. So a stack's barriers are for the film's middle, between faces whose own can differ by 2 eV. An insulator that is grown on a sheet may meet it quite differently, and its screening of the sheet's gap isn't included.", "A stack has a gap if r²SCAN gives it over 0.3 eV at its one k-point. The others are averaged in, and the mean is unsound if they are the majority.", "By our own rule, a cell is partly crystallised if its cations' strongest Bragg peak is over half a perfect crystal's. Glassy ones have 0.15 to 0.4 of it, and some lie between.", "The hybrid's gaps of these glasses can miss those of real films by about 2 eV either way. Silica's is 9.9 eV against a measured 8.9 (Afanas'ev and Stesmans, 2000).", "The quick quench leaves defects in some films, such as molecules of water, or silicon with under four anions."], "this_stack": {"electron_barrier_ev": 0.794, "hole_barrier_ev": 2.178, "r2scan_gap_at_one_k_point_ev": 2.278}, "mean_of_all_stacks": {"electron_barrier_ev": 0.784, "hole_barrier_ev": 2.19, "percent_with_a_gap": 100.0}, "partly_crystallised": false, "strongest_bragg_peak_of_the_cations": 0.223, "closest_pair_across_without_hydrogen": {"atoms": "Se–O", "angstrom": 2.97}, "hydrogens_on_no_anion": 0, "oxygens_with_two_or_more_hydrogens": 0, "quench_ps": 13.8, "structure_from_learned_potential": {"lattice_angstrom": [[11.424, 0.0, 0.0], [-5.712, 9.894, 0.0], [0.0, 0.0, 24.696]], "sites_fractional": [["W", 0.1676, 0.658, 0.0605], ["Se", 0.8348, 0.3243, 0.9929], ["Se", 0.8341, 0.3253, 0.1281], ["W", 0.3355, 0.9915, 0.0609], ["Se", 0.0016, 0.658, 0.9925], ["Se", 0.0008, 0.6575, 0.1279], ["W", 0.1681, 0.1589, 0.061], ["Se", 0.8353, 0.8258, 0.9933], ["Se", 0.8356, 0.8241, 0.127], ["W", 0.3335, 0.4909, 0.06], ["Se", 0.0007, 0.1586, 0.9941], ["Se", 0.0013, 0.1587, 0.1285], ["W", 0.5005, 0.8246, 0.0603], ["Se", 0.1668, 0.4909, 0.9931], ["Se", 0.1682, 0.4919, 0.128], ["W", 0.5009, 0.3242, 0.0602], ["Se", 0.1685, 0.9911, 0.9944], ["Se", 0.1678, 0.9914, 0.128], ["W", 0.6676, 0.658, 0.0599], ["Se", 0.3344, 0.3244, 0.9931], ["Se", 0.335, 0.3256, 0.1279], ["W", 0.8347, 0.9922, 0.061], ["Se", 0.5007, 0.6581, 0.9927], ["Se", 0.4999, 0.6568, 0.1266], ["W", 0.6679, 0.1588, 0.0606], ["Se", 0.3347, 0.8249, 0.9931], ["Se", 0.3345, 0.8244, 0.128], ["W", 0.8353, 0.4913, 0.0599], ["Se", 0.5014, 0.1578, 0.9931], ["Se", 0.5013, 0.1587, 0.1281], ["W", 0.0017, 0.8237, 0.0604], ["Se", 0.6679, 0.4912, 0.9927], ["Se", 0.6677, 0.4913, 0.1263], ["W", 0.0008, 0.3253, 0.061], ["Se", 0.6683, 0.9918, 0.9934], ["Se", 0.6672, 0.9914, 0.1277], ["O", 0.7839, 0.157, 0.6139], ["Zr", 0.2724, 0.2363, 0.8279], ["Zr", 0.4737, 0.0828, 0.3322], ["O", 0.1566, 0.1482, 0.7652], ["O", 0.4144, 0.3345, 0.7165], ["O", 0.6383, 0.8857, 0.721], ["O", 0.7911, 0.4105, 0.7846], ["O", 0.5935, 0.0205, 0.3058], ["N", 0.7017, 0.4568, 0.6886], ["O", 0.2073, 0.0456, 0.6752], ["Zr", 0.205, 0.3184, 0.5661], ["O", 0.3099, 0.8607, 0.7124], ["Zr", 0.7164, 0.3048, 0.4505], ["O", 0.0893, 0.3986, 0.6012], ["O", 0.5228, 0.9384, 0.631], ["Zr", 0.5731, 0.3343, 0.7614], ["Zr", 0.6182, 0.0626, 0.5612], ["O", 0.6465, 0.7853, 0.426], ["O", 0.7355, 0.8861, 0.6257], ["Zr", 0.5013, 0.7536, 0.6453], ["Zr", 0.2267, 0.7541, 0.5573], ["Zr", 0.7423, 0.6652, 0.4188], ["O", 0.5155, 0.2549, 0.2954], ["N", 0.1608, 0.8343, 0.4881], ["Zr", 0.0228, 0.4399, 0.332], ["O", 0.7072, 0.9486, 0.5192], ["O", 0.3247, 0.4214, 0.5048], ["Zr", 0.7588, 0.7402, 0.2772], ["O", 0.2857, 0.413, 0.8209], ["Zr", 0.6261, 0.9147, 0.3652], ["Zr", 0.9427, 0.3661, 0.7603], ["Zr", 0.1572, 0.5308, 0.6643], ["O", 0.3757, 0.6298, 0.4458], ["O", 0.9495, 0.7795, 0.2772], ["O", 0.2803, 0.906, 0.3107], ["O", 0.5225, 0.4819, 0.4184], ["Zr", 0.6843, 0.4186, 0.3259], ["Zr", 0.7218, 0.286, 0.66], ["N", 0.4407, 0.9093, 0.3947], ["Zr", 0.0192, 0.6408, 0.447], ["O", 0.7044, 0.5369, 0.2535], ["O", 0.4284, 0.8538, 0.5201], ["Zr", 0.1377, 0.9999, 0.5926], ["Zr", 0.3046, 0.7438, 0.3424], ["O", 0.8437, 0.81, 0.7762], ["Zr", 0.7933, 0.8081, 0.569], ["O", 0.5113, 0.3879, 0.5811], ["Zr", 0.1736, 0.7749, 0.77], ["Zr", 0.9608, 0.0883, 0.3532], ["O", 0.8077, 0.2325, 0.5074], ["O", 0.0246, 0.1015, 0.4307], ["O", 0.4002, 0.4267, 0.2982], ["O", 0.9597, 0.052, 0.7023], ["O", 0.1063, 0.1583, 0.6168], ["O", 0.115, 0.6948, 0.3739], ["O", 0.1195, 0.5671, 0.7576], ["O", 0.0518, 0.2949, 0.5058], ["Zr", 0.8979, 0.6108, 0.6481], ["Zr", 0.0813, 0.8542, 0.3353], ["O", 0.0008, 0.26, 0.319], ["O", 0.3103, 0.6709, 0.6109], ["Zr", 0.0323, 0.9374, 0.7387], ["Zr", 0.101, 0.9766, 0.4594], ["O", 0.8562, 0.4915, 0.4953], ["Zr", 0.5255, 0.7526, 0.4949], ["N", 0.9575, 0.7995, 0.4119], ["Zr", 0.3041, 0.5755, 0.7862], ["O", 0.0613, 0.6218, 0.6055], ["O", 0.9789, 0.3004, 0.827], ["Zr", 0.1887, 0.4607, 0.449], ["Zr", 0.9671, 0.4184, 0.5454], ["Zr", 0.5332, 0.4657, 0.6544], ["O", 0.6643, 0.6189, 0.34], ["O", 0.2275, 0.5354, 0.3641], ["N", 0.1249, 0.5731, 0.5012], ["O", 0.1132, 0.3591, 0.7135], ["O", 0.1578, 0.9313, 0.7927], ["O", 0.9532, 0.9626, 0.5228], ["O", 0.992, 0.6705, 0.8333], ["O", 0.9891, 0.4269, 0.413], ["O", 0.5457, 0.1793, 0.7117], ["O", 0.7933, 0.9131, 0.324], ["O", 0.5607, 0.1722, 0.607], ["Zr", 0.8832, 0.099, 0.4829], ["Zr", 0.6405, 0.7305, 0.7611], ["O", 0.7388, 0.6197, 0.6063], ["O", 0.2221, 0.1526, 0.5245], ["O", 0.1526, 0.1486, 0.8895], ["O", 0.4519, 0.2529, 0.8246], ["O", 0.4764, 0.7272, 0.3324], ["O", 0.4944, 0.6935, 0.8103], ["O", 0.7929, 0.0731, 0.408], ["Zr", 0.3931, 0.0167, 0.6614], ["O", 0.9398, 0.4537, 0.6817], ["O", 0.0939, 0.0326, 0.3335], ["O", 0.8025, 0.4216, 0.5913], ["O", 0.9657, 0.8245, 0.6098], ["O", 0.3145, 0.4014, 0.6362], ["O", 0.6319, 0.237, 0.3794], ["Zr", 0.7903, 0.0397, 0.6795], ["O", 0.267, 0.3507, 0.4057], ["O", 0.1634, 0.6081, 0.2779], ["O", 0.2841, 0.7296, 0.8291], ["Zr", 0.195, 0.2416, 0.6908], ["O", 0.5833, 0.6476, 0.6856], ["O", 0.5785, 0.3445, 0.4823], ["O", 0.5602, 0.1125, 0.4887], ["O", 0.6437, 0.5483, 0.7835], ["Zr", 0.8424, 0.6113, 0.7777], ["O", 0.7973, 0.2031, 0.7196], ["O", 0.7787, 0.5051, 0.4018], ["O", 0.6629, 0.7908, 0.2244], ["O", 0.852, 0.4261, 0.3042], ["N", 0.2797, 0.9414, 0.5921], ["Zr", 0.3769, 0.9706, 0.4605], ["O", 0.5511, 0.6983, 0.5695], ["N", 0.9912, 0.7259, 0.7196], ["N", 0.303, 0.0904, 0.4286], ["O", 0.3488, 0.6232, 0.7072], ["Zr", 0.4208, 0.5281, 0.3633], ["Zr", 0.3742, 0.2999, 0.4578], ["Zr", 0.6853, 0.4795, 0.5434], ["O", 0.7265, 0.6599, 0.5026], ["H", 0.4067, 0.3487, 0.2873], ["H", 0.627, 0.8498, 0.2307], ["H", 0.7322, 0.5122, 0.2206], ["H", 0.1331, 0.6371, 0.247], ["H", 0.37, 0.7931, 0.8447], ["H", 0.0077, 0.2634, 0.8553], ["H", 0.1372, 0.0771, 0.9142], ["H", 0.0076, 0.6886, 0.8714]]}, "structure_after_r2scan": {"lattice_angstrom": [[11.424, 0.0, 0.0], [-5.712, 9.894, 0.0], [0.0, 0.0, 24.696]], "sites_fractional": [["W", 0.1681, 0.6232, 0.0594], ["Se", 0.8352, 0.2906, 0.9915], ["Se", 0.8339, 0.2902, 0.1271], ["W", 0.3349, 0.9569, 0.0595], ["Se", 0.0018, 0.6236, 0.9916], ["Se", 0.0015, 0.6231, 0.1272], ["W", 0.1674, 0.1234, 0.0596], ["Se", 0.8349, 0.7907, 0.992], ["Se", 0.8353, 0.7895, 0.1271], ["W", 0.3345, 0.4565, 0.0591], ["Se", 0.9999, 0.1232, 0.9927], ["Se", 0.001, 0.1236, 0.1277], ["W", 0.5013, 0.7898, 0.0594], ["Se", 0.1673, 0.4562, 0.9916], ["Se", 0.1684, 0.4568, 0.1271], ["W", 0.5006, 0.2895, 0.0592], ["Se", 0.1679, 0.9566, 0.9923], ["Se", 0.1681, 0.9567, 0.1273], ["W", 0.6677, 0.6236, 0.0594], ["Se", 0.3339, 0.2894, 0.9917], ["Se", 0.3346, 0.2903, 0.1271], ["W", 0.8342, 0.9568, 0.0601], ["Se", 0.5013, 0.6234, 0.9914], ["Se", 0.5, 0.622, 0.1267], ["W", 0.6677, 0.1244, 0.0589], ["Se", 0.3347, 0.79, 0.9918], ["Se", 0.3348, 0.79, 0.1271], ["W", 0.8352, 0.4569, 0.0592], ["Se", 0.5005, 0.1233, 0.9914], ["Se", 0.5014, 0.1237, 0.1271], ["W", 0.0016, 0.7897, 0.0596], ["Se", 0.6678, 0.4568, 0.9917], ["Se", 0.6679, 0.4562, 0.1264], ["W", 0.0008, 0.2901, 0.0598], ["Se", 0.6683, 0.9568, 0.9918], ["Se", 0.6672, 0.9587, 0.1265], ["O", 0.7849, 0.1672, 0.6186], ["Zr", 0.2677, 0.2189, 0.8293], ["Zr", 0.4667, 0.1008, 0.336], ["O", 0.1516, 0.1532, 0.7648], ["O", 0.419, 0.3395, 0.7155], ["O", 0.6319, 0.8884, 0.7254], ["O", 0.7917, 0.414, 0.7863], ["O", 0.5893, 0.0403, 0.3106], ["N", 0.7143, 0.4782, 0.6924], ["O", 0.218, 0.0609, 0.6755], ["Zr", 0.2095, 0.325, 0.5661], ["O", 0.3179, 0.8777, 0.7139], ["Zr", 0.7172, 0.3115, 0.4538], ["O", 0.0949, 0.4065, 0.6013], ["O", 0.5282, 0.9506, 0.6334], ["Zr", 0.5742, 0.3398, 0.7645], ["Zr", 0.6235, 0.0754, 0.5638], ["O", 0.6517, 0.8086, 0.4284], ["O", 0.7347, 0.8937, 0.6291], ["Zr", 0.5019, 0.7634, 0.649], ["Zr", 0.227, 0.7642, 0.5577], ["Zr", 0.7625, 0.7041, 0.4193], ["O", 0.5085, 0.2696, 0.2989], ["N", 0.1627, 0.8454, 0.4876], ["Zr", 0.0137, 0.4603, 0.3327], ["O", 0.708, 0.9597, 0.5228], ["O", 0.3284, 0.4154, 0.5025], ["Zr", 0.7553, 0.7551, 0.2789], ["O", 0.2911, 0.3991, 0.8219], ["Zr", 0.6246, 0.9318, 0.3662], ["Zr", 0.9487, 0.3872, 0.7584], ["Zr", 0.1675, 0.5425, 0.6642], ["O", 0.3906, 0.6262, 0.4469], ["O", 0.9448, 0.7931, 0.2791], ["O", 0.2795, 0.9229, 0.3122], ["O", 0.5102, 0.4374, 0.3937], ["Zr", 0.6645, 0.4353, 0.3346], ["Zr", 0.7285, 0.2992, 0.6617], ["N", 0.4354, 0.915, 0.3973], ["Zr", 0.0141, 0.6462, 0.4452], ["O", 0.6923, 0.5482, 0.26], ["O", 0.4265, 0.8611, 0.5202], ["Zr", 0.1402, 0.0095, 0.5954], ["Zr", 0.3018, 0.7572, 0.3414], ["O", 0.8361, 0.8092, 0.7783], ["Zr", 0.7903, 0.8197, 0.57], ["O", 0.518, 0.3959, 0.5835], ["Zr", 0.1767, 0.7859, 0.7695], ["Zr", 0.9621, 0.1078, 0.3535], ["O", 0.8093, 0.241, 0.5122], ["O", 0.0249, 0.1125, 0.4308], ["O", 0.392, 0.4622, 0.2892], ["O", 0.9528, 0.0516, 0.7026], ["O", 0.1128, 0.1712, 0.6192], ["O", 0.1069, 0.7038, 0.3718], ["O", 0.1228, 0.5855, 0.7464], ["O", 0.0562, 0.3079, 0.5053], ["Zr", 0.9008, 0.6251, 0.6462], ["Zr", 0.0822, 0.8745, 0.335], ["O", 0.9973, 0.2808, 0.3224], ["O", 0.3144, 0.6858, 0.6122], ["Zr", 0.0225, 0.9412, 0.742], ["Zr", 0.1059, 0.9918, 0.4631], ["O", 0.8565, 0.4976, 0.4975], ["Zr", 0.5284, 0.7647, 0.4964], ["N", 0.9662, 0.8248, 0.4118], ["Zr", 0.2798, 0.5535, 0.7876], ["O", 0.0627, 0.6265, 0.6049], ["O", 0.0659, 0.4189, 0.8278], ["Zr", 0.1915, 0.4715, 0.4492], ["Zr", 0.9728, 0.4313, 0.5473], ["Zr", 0.5384, 0.4773, 0.6553], ["O", 0.6612, 0.6455, 0.3452], ["O", 0.2286, 0.5561, 0.367], ["N", 0.1292, 0.5855, 0.5007], ["O", 0.1282, 0.3746, 0.718], ["O", 0.1557, 0.9396, 0.7943], ["O", 0.9473, 0.9731, 0.5224], ["O", 0.9926, 0.666, 0.8262], ["O", 0.986, 0.4442, 0.4148], ["O", 0.5572, 0.1931, 0.7122], ["O", 0.7926, 0.9302, 0.3259], ["O", 0.5654, 0.1851, 0.6081], ["Zr", 0.8842, 0.1091, 0.4839], ["Zr", 0.6264, 0.7276, 0.7654], ["O", 0.7372, 0.6303, 0.6062], ["O", 0.2149, 0.1478, 0.5271], ["O", 0.1427, 0.1186, 0.8889], ["O", 0.45, 0.2392, 0.8233], ["O", 0.4757, 0.7437, 0.3319], ["O", 0.4732, 0.6751, 0.812], ["O", 0.792, 0.0911, 0.4103], ["Zr", 0.3977, 0.0313, 0.6623], ["O", 0.9386, 0.4574, 0.6816], ["O", 0.092, 0.0511, 0.3303], ["O", 0.8033, 0.4343, 0.5929], ["O", 0.9667, 0.8309, 0.6064], ["O", 0.3214, 0.4154, 0.6356], ["O", 0.6262, 0.2536, 0.3838], ["Zr", 0.7836, 0.044, 0.6838], ["O", 0.2638, 0.3641, 0.4025], ["O", 0.1593, 0.62, 0.2776], ["O", 0.2705, 0.7203, 0.8277], ["Zr", 0.207, 0.2533, 0.6923], ["O", 0.5853, 0.6564, 0.6881], ["O", 0.5791, 0.3596, 0.4817], ["O", 0.5629, 0.1246, 0.4907], ["O", 0.6377, 0.5476, 0.7858], ["Zr", 0.8365, 0.6163, 0.772], ["O", 0.808, 0.2143, 0.7245], ["O", 0.7904, 0.5405, 0.4071], ["O", 0.6631, 0.7983, 0.222], ["O", 0.8399, 0.4432, 0.313], ["N", 0.2829, 0.9513, 0.5927], ["Zr", 0.3777, 0.9798, 0.4624], ["O", 0.552, 0.7093, 0.5712], ["N", 0.9928, 0.743, 0.7171], ["N", 0.3041, 0.0982, 0.4259], ["O", 0.3509, 0.6282, 0.709], ["Zr", 0.4173, 0.54, 0.3604], ["Zr", 0.3781, 0.3059, 0.4494], ["Zr", 0.6865, 0.4925, 0.5427], ["O", 0.7235, 0.6733, 0.5018], ["H", 0.3909, 0.3833, 0.2747], ["H", 0.5806, 0.8002, 0.2278], ["H", 0.7177, 0.5174, 0.2281], ["H", 0.1283, 0.6467, 0.2462], ["H", 0.3555, 0.7755, 0.8459], ["H", 0.075, 0.3561, 0.851], ["H", 0.095, 0.0227, 0.8954], ["H", 0.005, 0.6107, 0.8524]]}, "definitions": "The barrier for holes is the channel's valence edge less the insulator's, and that for electrons is the insulator's conduction edge less the channel's. By our own rule, the glass's valence edge passes over one filled level for every 20 anions, which in oxides usually puts it 0.2 to 0.7 eV under the highest, and with nitrogen can put it further. Its conduction edge passes over up to as many empty levels that are spread over fewer than ten atoms.", "run_times": ["r²SCAN and HSE06 on the channel in our DFT code, 2 runs (3 to 12 atoms): 24 to 45 s each on 16 vCPUs (AMD EPYC, Intel Xeon).", "melt, quench and vibrations of the glass with PET-MAD, 6 runs (99 atoms): 1,173 to 2,043 s each on 4 vCPUs (AMD EPYC, Intel Xeon).", "r²SCAN relaxation of the glass in our DFT code, 6 runs (99 atoms): 108 to 392 s each on 16 vCPUs (AMD EPYC).", "levels of the glass in our DFT code, once with HSE06 and twice with dielectric-dependent PBE0, 6 runs (99 atoms): 217 to 528 s each on 16 vCPUs (AMD EPYC, Intel Xeon).", "melt and quench of the film with PET-MAD, 16 runs (131 atoms): 1,052 to 2,752 s each on 4 vCPUs (AMD EPYC, Intel Xeon).", "relaxation of the sheet on the film with PET-MAD and D3, 16 runs (167 atoms): 321 to 885 s each on 4 vCPUs (AMD EPYC, Intel Xeon).", "r²SCAN+rVV10 relaxation of the stack in our DFT code, 16 runs (167 atoms): 103 to 234 s each on 16 vCPUs (AMD EPYC, Intel Xeon)."]}